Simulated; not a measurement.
{"capacitor": "A film of wurtzite Al₀.₆₇Sc₀.₃₃N (0001), 8 cation planes thick, at the polar bulk's lattice, between V-ended VN(111) electrodes", "model": "It's a periodic stack at 0 K, which starts as one domain with abrupt, coherent interfaces, though the search may move their outermost anions. One slab of the electrode joins the film's top to the next image's bottom, which shorts the capacitor. The cell's area is 27.6 Å², each plane has 3 of the film's cations, and the electrodes are strained onto it. The alloy is one ordered arrangement, with the same composition in every layer, and its rarer cations in zigzag chains of neighbours across the film, so its gap can differ from a random alloy's. Unless a change is named, the film starts stoichiometric, in whole bilayers. Polarisation is counted from the flat, layered form's, so it points to the metal-polar face.", "method": "Plane-wave PAW DFT in VASP 6.6.1 at 520 eV, with 6 irreducible k-points, Gaussian smearing of 0.15 eV and no spin. For each face the learned potential PET-MAD proposed structures, from a basin-hopping search of the registry and the outermost atoms' places, at one orientation of the electrode. Where it found several low ones, they were ranked by three DFT steps each, in a film of 6 cation planes whose middle was held as in the bulk. The whole stack's atoms and its third cell vector were then relaxed in r²SCAN+rVV10, with PET-MAD proposing the steps. Every other method is a single point on that structure. A barrier is the distance from the Fermi level to the film's band edge, extrapolated to its outermost cations along the straight line of the electrostatic potential at its middle's atoms, whose slope is the field. In a polar (001) fluorite that line is fitted with a tail from each face, which falls to 31% a plane, so its field is the one that the middle would have without the faces' distortions. r²SCAN+rVV10's edges are those of a crystal that repeats the film's middle, on a Γ-centred mesh and without spin–orbit coupling. Each other method's edges are those, moved by its difference from r²SCAN+rVV10 in the bulk. r²SCAN+rVV10, PBEsol, LDA and RPBE, whose gaps are too small, are each self-consistent in the whole stack. The values with HSE06's edges keep r²SCAN+rVV10's potential and Fermi level in the stack. The polarisation is the Berry phase of the crystal that repeats the middle, and the displacement field adds the electrons' response to the film's field, by PBEsol's optical permittivity. A layer's offset is null where it lacks a fifth or more of the bulk's anions. A contact is a pair within 1.2 times the sum of its covalent radii, and isn't a bond where anions lie between two metals.", "known_errors": "These ideal interfaces miss our marks against measured ones, which are rough, oxidised and full of defects. Our 52 barriers with HSE06's edges are a mean of 0.6 eV (28%) off, counting three that we couldn't calculate as wholly wrong, and their changes between electrodes 0.47 eV (94%), with 71% of signs right. In GaN the Fermi level always came out too near the valence band, by up to 1.2 eV. In our own tests, HSE06 in the whole stack differed from its edges alone by a mean of 0.15 eV, and by up to 0.7 (25%). An electrode twice as thick moved two stacks' barriers by up to 0.07 eV (3%), and Quantum ESPRESSO matched VASP's PBEsol barriers to a mean of 0.01 eV (under 1%). The barriers' changes on switching also miss our mark. Eight are a mean of 0.7 eV (130%) from measured ones, which is worse than guessing no change. SrRuO₃'s screening length on BaTiO₃ is 2.1 and 3.4 times two measured ones. An electrode twice as thick moved two stacks' changes by 0.05 eV (14 and 10%). Faces of nearly the same energy can have very different barriers, and the search can miss a lower one. Between HfO₂, Hf₀.₅Zr₀.₅O₂ and ZrO₂ on one electrode, beyond the usual shift between those films, 30% of the barriers differed by over 0.25 eV (14% of their mean), and the worst by 2.5 eV, which can reverse the change on switching. So such a difference may come from the face that was found, and not from the film or electrode.", "numerical_checks": "The relaxation took 21 DFT points, and left a largest force of 0.024 eV/Å. A single point with spin ended with moments of up to 1.18 µB, on V, and an energy 0.480 eV a cell lower. A finer k-mesh moves PBEsol's barriers by up to 0.004 eV (0.1% of its gap), and the voltage across the film from 0.696 to 0.703 V (by 1%). Spin moves r²SCAN+rVV10's barriers by up to 0.038 eV (1.2% of its gap), and the voltage across the film from 0.800 to 0.876 V (by 9%).", "the_film's_bulk": {"lattice": "stress-free", "atoms_in_its_cell": 12, "that_cell's_r²SCAN+rVV10_edges_A": [5.636, 5.657, 4.96], "angles_deg": [90.0, 90.0, 119.9], "gaps_eV": {"r²SCAN+rVV10": 3.28, "PBEsol": 2.8, "LDA": 2.75, "RPBE": 2.94, "TASK": 3.93, "HSE06": 4.2}, "the_polar_phase's_r²SCAN+rVV10_polarisation_across_the_film_uC_per_cm2": 106.3, "its_PBEsol_optical_permittivity": 5.7}, "the_electrodes": {"crystal": "rock-salt VN", "face": "V-ended VN(111)", "r²SCAN+rVV10_bulk_a_b_c_A": [4.097, 4.097, 4.097], "principal_strains_to_fit_the_film_percent": [-2.3, -2.7], "atomic_planes": 9, "atoms_in_its_first_plane": {"V": 4}}, "on_switching": {"about": "The downward state is the upward one inverted. Each polarity has its own lowest interfaces, so these include any change in their bonding or registry, which a real electrode may not follow. The effective screening length is ε₀ times the barrier's change over the displacement field's, and is negative where that bonding outweighs the imperfect screening.", "either_electrode": {"electron_barrier_with_the_polarisation_pointing_away_less_towards_it_eV": {"r²SCAN+rVV10": -0.8, "PBEsol": -0.7, "LDA": -0.67, "RPBE": -0.73, "the_methods_agree_in_sign": "yes", "PBEsol_on_a_finer_k-mesh": -0.7, "r²SCAN+rVV10_with_spin": -0.88}, "r²SCAN+rVV10_effective_screening_length_A": -0.031}}, "polarised_upwards": {"outcome": "It stays polar, with 104% of the bulk's polarisation across its middle.", "between_the_outermost_cation_planes_A": 17.46, "barriers_at_the_bottom_and_top_eV": {"HSE06's edges on r²SCAN+rVV10's line-up": {"for_electrons": [1.11, 1.91], "for_holes": [3.12, 2.32]}, "r²SCAN+rVV10": {"for_electrons": [0.78, 1.58], "for_holes": [2.55, 1.75]}, "PBEsol": {"for_electrons": [0.58, 1.28], "for_holes": [2.25, 1.56]}, "LDA": {"for_electrons": [0.56, 1.23], "for_holes": [2.23, 1.56]}, "RPBE": {"for_electrons": [0.67, 1.4], "for_holes": [2.31, 1.58]}, "PBEsol_on_a_finer_k-mesh": {"for_electrons": [0.58, 1.28], "for_holes": [2.26, 1.55]}, "r²SCAN+rVV10_with_spin": {"for_electrons": [0.74, 1.61], "for_holes": [2.59, 1.71]}}, "upward_field_in_the_film_MV_per_cm": {"r²SCAN+rVV10": 4.6, "PBEsol": 4.0, "LDA": 3.8, "RPBE": 4.2}, "r²SCAN+rVV10_in_the_middle": {"upward_polarisation_of_its_structure_at_no_field_uC_per_cm2": 110.7, "upward_displacement_field_uC_per_cm2": 113.0, "strain_across_the_film_percent": 0.5}, "r²SCAN+rVV10_cation_planes_from_the_bottom": {"height_A": [0.0, 2.47, 4.95, 7.45, 9.94, 12.43, 14.93, 17.46], "cations'_offset_above_their_layer's_anions_A": [0.61, 0.52, 0.52, 0.53, 0.53, 0.53, 0.54, 0.55], "that_offset_in_the_bulk_A": [0.5, 0.5, 0.5, 0.5, 0.5, 0.5, 0.5, 0.5], "states_at_the_Fermi_level_per_eV_and_cation": [0.043, 0.0044, 0.00046, 8.8e-05, 0.00021, 0.0013, 0.0093, 0.038], "cations'_mean_Bader_charge_e": [2.16, 2.23, 2.23, 2.23, 2.23, 2.23, 2.23, 1.81]}, "r²SCAN+rVV10_interfaces": {"bottom": {"outermost_cations_to_the_electrode's_first_plane_A": 2.35, "that_plane's_buckling_A": 0.13, "outermost_non-metals'_heights_beyond_those_cations_A": {"N": [0.15, 0.83, 0.84]}, "contacts_from_the_film_to_the_electrode": [{"pair": "N–V", "per_nm2": 25.3, "shortest_and_mean_A": [2.13, 2.23]}, {"pair": "Al–V", "per_nm2": 14.5, "shortest_and_mean_A": [2.51, 2.75]}, {"pair": "Sc–V", "per_nm2": 14.5, "shortest_and_mean_A": [2.61, 3.1]}], "Bader_charge_of_the_electrode's_nearer_half_e_per_nm2": 4.86, "outermost_non-metals'_mean_Bader_charges_e": {"N": -2.13}, "search": "PET-MAD relaxed 192 structures, and DFT tried 2. In J/m² over the chosen one they had 0.00, 0.19 in r²SCAN+rVV10, roughly, and 0.00, 0.27 on PET-MAD."}, "top": {"outermost_cations_to_the_electrode's_first_plane_A": 2.48, "that_plane's_buckling_A": 0.48, "outermost_non-metals'_heights_beyond_those_cations_A": {"N": [-0.65, -0.64, -0.37]}, "contacts_from_the_film_to_the_electrode": [{"pair": "N–V", "per_nm2": 3.6, "shortest_and_mean_A": [2.64, 2.64]}, {"pair": "Sc–V", "per_nm2": 25.3, "shortest_and_mean_A": [2.73, 3.58]}, {"pair": "Al–V", "per_nm2": 21.7, "shortest_and_mean_A": [2.81, 2.91]}], "Bader_charge_of_the_electrode's_nearer_half_e_per_nm2": -0.43, "outermost_non-metals'_mean_Bader_charges_e": {"N": -2.24}, "search": "PET-MAD relaxed 192 structures, and DFT tried 4. In J/m² over the chosen one they had 0.03, 0.00, 0.01, 0.61 in r²SCAN+rVV10, roughly, and -0.01, 0.00, 0.03, 0.19 on PET-MAD."}}, "r²SCAN+rVV10_structure": {"formula": "N40Sc8Al16V20", "cell_A": [[5.636, 0.0, 0.0], [-2.818, 4.905, 0.0], [-0.971, -2.543, 31.962]], "atoms_x_y_z_A": "N 0.38 4.10 -6.18; N 3.13 4.10 -6.12; N 4.57 1.58 -6.10; N 1.76 1.62 -5.92; V 1.71 4.84 -4.93; V 3.25 2.51 -4.90; V 0.25 2.55 -4.89; V -1.03 4.73 -4.86; N 1.73 3.26 -3.59; N 0.34 0.75 -3.57; N 3.14 0.81 -3.56; N -1.05 3.25 -3.47; V 4.57 0.00 -2.40; V 3.11 2.42 -2.37; V 0.38 2.32 -2.36; V 1.76 0.05 -2.27; N 1.73 3.10 -0.84; N 4.54 1.73 -0.83; N -0.87 4.83 -0.15; Al 2.78 1.60 -0.02; Al -0.03 3.18 0.00; Sc 2.71 4.86 0.03; N 2.95 1.78 1.83; N 0.14 3.01 1.84; N 2.67 4.85 2.18; Sc -0.84 4.85 2.33; Al -0.94 1.64 2.53; Al 1.88 3.15 2.53; N 4.61 1.75 4.39; N 1.80 3.05 4.39; N -0.76 4.85 4.50; Sc 2.79 4.85 4.85; Al 0.02 3.18 5.00; Al 2.84 1.61 5.00; N 0.09 3.08 6.87; N 2.91 1.72 6.87; N 2.69 4.85 7.02; Sc -0.87 4.85 7.41; Al 4.70 1.62 7.47; Al 1.88 3.17 7.47; N 4.62 1.73 9.34; N 1.80 3.07 9.34; N -0.78 4.85 9.55; Sc 2.76 4.85 9.89; Al 2.84 1.63 9.96; Al 0.03 3.17 9.97; N 2.92 1.73 11.84; N 0.10 3.07 11.85; N 2.68 4.85 12.02; Sc -0.87 4.85 12.37; Al 4.70 1.62 12.46; Al 1.88 3.17 12.46; N 4.63 1.71 14.33; N 1.82 3.08 14.34; N -0.79 4.85 14.52; Sc 2.77 4.85 14.92; Al 0.03 3.17 14.94; Al 2.85 1.62 14.94; N 0.12 3.05 16.80; N 2.95 1.73 16.82; N 2.65 4.84 17.09; Sc -0.83 4.84 17.44; Al 1.89 3.14 17.45; Al -0.92 1.64 17.47; V 2.18 4.83 19.69; V 3.49 2.32 19.93; V 0.76 2.40 19.95; V -0.65 4.81 20.17; N 3.68 0.70 20.97; N 0.70 0.71 20.98; N -0.72 3.14 20.99; N 2.22 3.26 21.01; V 2.18 1.56 22.15; V 0.78 3.92 22.15; V -0.58 1.56 22.20; V -1.99 4.04 22.37; N -0.52 4.87 23.41; N 3.59 2.33 23.41; N 2.15 4.82 23.41; N 0.79 2.36 23.45; V -0.76 3.30 24.63; V 0.82 0.54 24.64; V 2.32 3.27 24.70; V 3.59 0.70 24.78"}}, "notes_on_the_results": {"doubts": ["In this stack, the bottom electrode's plane 1, counted from the film, slid over the next by 1.6 Å, out of its crystal's stacking."]}, "run_times": ["r²SCAN+rVV10 relaxation of the film's bulk crystal in VASP (12 atoms): 1,844 s on 32 vCPUs (AMD EPYC).", "r²SCAN+rVV10, PBEsol, LDA, RPBE, TASK band edges of the film's bulk crystal in VASP (12 atoms): 82 s on 32 vCPUs (Intel Xeon).", "HSE06 band edges of the film's bulk crystal in VASP (12 atoms): 927 s on 32 vCPUs (AMD EPYC).", "r²SCAN+rVV10 Berry phases and PBEsol optical permittivity of the film's bulk crystal in VASP (12 atoms): 672 s on 32 vCPUs (AMD EPYC).", "r²SCAN+rVV10 relaxation of an electrode's bulk crystal in VASP (8 atoms): 736 s on 16 vCPUs (AMD EPYC).", "search for an interface's structure with the learned potential PET-MAD, 2 runs (60 atoms): 199 to 247 s each on 32 vCPUs (AMD EPYC, Intel Xeon).", "first relaxation of a capacitor with the learned potential PET-MAD, 6 runs (72 to 84 atoms): 16 to 43 s each on 8 vCPUs (AMD EPYC, Intel Xeon).", "r²SCAN+rVV10 relaxation of a capacitor in VASP, with steps from PET-MAD, 8 runs (72 to 84 atoms): 1,145 to 3,224 s each on 32 vCPUs (AMD EPYC, Intel Xeon).", "r²SCAN+rVV10 single point of a capacitor in VASP, with Bader charges by critic2 (84 atoms): 843 s on 32 vCPUs (AMD EPYC).", "PBEsol, LDA, RPBE single points of a capacitor in VASP (84 atoms): 804 s on 32 vCPUs (AMD EPYC).", "PBEsol single point of a capacitor in VASP (84 atoms): 483 s on 32 vCPUs (AMD EPYC).", "r²SCAN+rVV10 single point of a capacitor with spin in VASP (84 atoms): 1,705 s on 32 vCPUs (AMD EPYC).", "single points of a capacitor in VASP, with no result: 1,062 s on 32 vCPUs (AMD EPYC).", "r²SCAN+rVV10 band edges and Berry phase of a crystal that repeats the film's middle in VASP (12 atoms): 78 s on 32 vCPUs (Intel Xeon)."]}